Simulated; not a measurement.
{"formula": "BSb", "space_group": "F-43m", "property": "the gap and the moments in a hybrid functional", "method": {"name": "a hybrid functional, starting from the crystal as relaxed in r²SCAN", "program": "dft", "settings": {"hybrid": "r2SCANh"}, "run_in": "r²SCANh", "as_run": ["The DFT code calculated the crystal as relaxed in r²SCAN, with no atom moved, in r²SCANh, which has 10% exact exchange at every range, with the rest of exchange and correlation from r²SCAN."], "in_general": "Bands and any moments are made self-consistent in the hybrid from the ground state's magnetic order, with atoms held and without spin–orbit coupling. The less a crystal screens, the more exact exchange it needs. In our tests against 125 nonmagnetic solids' measured gaps, HSE06 was mostly nearer where PBE0 gave under 5 eV, which averaged 0.5 too wide. PBE0 was nearer above. Beyond 6.5 eV both fell short. The DFT code gives the levels and the moments, and our own scripts find the band edges among them."}, "notes": ["The DFT code calculated the crystal as relaxed in r²SCAN, with no atom moved, in r²SCANh, which has 10% exact exchange at every range, with the rest of exchange and correlation from r²SCAN."], "structure": {"cell": {"a": 5.248}, "sites": [["B", "4a", 0, 0, 0], ["Sb", "4c", 0.25, 0.25, 0.25]], "relaxed_in": "r²SCAN", "starting_structure": "a calculated one from the Materials Project"}, "values": {"band_gap_by_r²SCANh_in_eV": 1.28}, "notes_on_the_results": {"notes": ["Band gap (r²SCANh): 1.28 eV, indirect, from Γ to X. The least direct gap is 3.40 eV, at Γ. r²SCAN's own gap is 0.86 eV, and its least direct gap is 2.85 eV."]}, "run_times": {"this_calculation": ["r²SCANh single point (2 atoms, 432 k-points): 44 s on 16 vCPUs (Intel Xeon).", "r²SCANh single point with band energies (2 atoms, 432 k-points, bands at 1 k-point): 17 s on 16 vCPUs (Intel Xeon).", "Together these used 16 vCPU-minutes."]}}